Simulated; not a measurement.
{"formula": "SrCrO3", "space_group": "P4/mbm", "property": "magnetic ordering temperature, exchange couplings and magnons", "method": {"name": "r²SCAN linear response, with a classical Monte Carlo", "program": "The DFT code and UppASD 6.0.2"}, "notes": ["The spins are turned slightly, with all the electrons free to relax, and the energy is mapped on E = −Σ J e·e over pairs of unit vectors, so a positive J favours parallel spins.", "The magnons are from linear spin-wave theory without anisotropy.", "The response leaves out the U with which the crystal was relaxed.", "The Curie–Weiss temperature is much rougher than an ordering temperature, and can have the wrong sign where couplings compete.", "A coupling's neighbours are the number of such pairs that an atom of its first site has, on average.", "With the same couplings, quantum spins S would have mean-field and Curie–Weiss temperatures (S + 1)/S times as large as these classical ones.", "The remaining notes are on the crystal's structure and ground state.", "r²SCAN+U can choose the wrong magnetic order, or give one to a crystal that really has none."], "caution": "Some of these results are doubtful; see the notes after them.", "values": {"neel_temperature_K": 210, "mean_field_temperature_K": 338, "curie_weiss_temperature_K": -403, "model_keeps_the_order": true, "magnon_bandwidth_meV": 101, "fastest_magnon_speed_km_per_s": 53, "slowest_magnon_speed_km_per_s": 22, "mean_spins_with_what_they_induce_μB": {"Cr": 1.85}, "chief_couplings": [{"pair": "Cr–Cr", "distance_Å": 3.77, "neighbours": 2, "spins": "opposed", "J_meV": -27.4}, {"pair": "Cr–Cr", "distance_Å": 3.85, "neighbours": 4, "spins": "opposed", "J_meV": -9.5}, {"pair": "Cr–Cr", "distance_Å": 5.39, "neighbours": 8, "spins": "parallel", "J_meV": -1.4}, {"pair": "Cr–Cr", "distance_Å": 5.44, "neighbours": 4, "spins": "parallel", "J_meV": -0.5}, {"pair": "Cr–Cr", "distance_Å": 7.55, "neighbours": 2, "spins": "parallel", "J_meV": 3.0}, {"pair": "Cr–Cr", "distance_Å": 7.69, "neighbours": 2, "spins": "parallel", "J_meV": -0.8}, {"pair": "Cr–Cr", "distance_Å": 7.69, "neighbours": 2, "spins": "parallel", "J_meV": 0.3}]}, "measured": ["Measured on SrCrO3 (tetragonal perovskite, P4/mmm): Néel temperature 40 K (approximate; minority tetragonal phase)."], "structure": {"cell": {"a": 5.439, "c": 3.775}, "sites": [["Sr", "2a", 0, 0, 0], ["Cr", "2c", 0, 0.5, 0.5], ["O", "2d", 0, 0.5, 0], ["O", "4h", 0.2437, 0.7437, 0.5]], "relaxed_in": "r²SCAN+U (U = 1 eV on Cr)", "starting_structure": "a calculated one from the Open Quantum Materials Database"}, "ground_state": {"method": "r²SCAN+U", "program": "dft", "energy_above_hull_meV_per_atom": 31, "magnetic_order": "antiferromagnetic"}, "notes_on_the_results": {"notes": ["In this calculation it is an insulator, with a gap of 0.31 eV. That is judged on a k-mesh, between whose points so narrow a gap may close.", "All of one atom's couplings add up to: Cr +87.4 meV. In such a sum each counts as positive where it favours this order. The model fades them out between 7 and 14 Å, and each sum is of the faded ones, though the chief couplings are given whole. In the model, parallel spins lie 96 meV per spin above this order, with the structure held.", "In the model this order is stable against every small turn, so no spiral, canting or other order lies lower.", "The response is on a k-mesh of 108 points, with a smearing of 0.05 eV.", "For Cr, Mn, Fe and Ni, r²SCAN's couplings are usually too strong (judging by Alaei et al., arXiv:2504.15764). Classical spins order too low, which partly hides that in the temperature.", "The remaining notes are on the crystal's structure and ground state.", "The crystal's structure is within 0.1 Å of space group Pm-3m.", "The crystal's relaxation began in space group Pnma with 20 atoms in the primitive cell, and ended within 0.03 Å of the higher symmetry of space group P4/mbm.", "In our tests on oxides of tetravalent or pentavalent Cr, so narrow a gap in r²SCAN with a U was typically a quarter of HSE06's. So it may be several times too narrow, though the only one that we could set against measurement was too wide."]}, "run_times": {"this_property": ["r²SCAN single point (20 atoms, 72 k-points, spin-polarised, light settings): 57 s on 16 vCPUs (Intel Xeon).", "r²SCAN single point with exchange couplings (20 atoms, 108 k-points, spin-polarised): 94 s on 16 vCPUs (Intel Xeon).", "UppASD, classical Heisenberg Monte Carlo temperature scan with the model's ground state and spin waves (4 spins and 404 couplings per cell, supercells of some thousands of spins): 2.2 min on 2 vCPUs (AMD EPYC).", "Together these used 45 vCPU-minutes."]}}